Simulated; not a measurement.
{"formula": "Li3Ba2CdBi4", "space_group": "P-4m2", "property": "Bader charges", "method": {"name": "r²SCAN+rVV10, with Bader's analysis of the density", "program": "our DFT code", "known_error": "In our tests on over 100 crystals, our DFT code's and VASP's mean charges of an element differed by 0.01 e in the median, and by about 0.3 e at most, in perchlorates, where our DFT code's match a calculation with all the electrons."}, "notes": ["Sites are numbered by element in the order of the structure's list, and are given only where an element's atoms differ by 0.05 e or more.", "A Bader charge is not an oxidation state: in a salt it's usually smaller, and in an alloy it also counts how the atoms share the space.", "Our own script averages the atoms' charges, and gives any maximum of the density on a bond between two like atoms of a non-metal or metalloid to those atoms.", "Electrons between the atoms, as in an electride, count as an atom's unless the density has a maximum there.", "The values leave out spin–orbit coupling."], "values": {"mean_charges_e": {"Li": 0.86, "Ba": 1.28, "Cd": 0.11, "Bi": -1.31}, "charges_of_unlike_sites_e": {"Bi1": -1.1, "Bi2": -1.09, "Bi3": -1.52}, "mean_basin_volumes_Å3": {"Li": 4.0, "Ba": 30.0, "Cd": 26.0, "Bi": 46.8}}, "structure": {"cell": {"a": 4.889, "c": 11.921}, "sites": [["Li", "1a", 0, 0, 0], ["Li", "2g", 0, 0.5, 0.3731], ["Ba", "2g", 0, 0.5, 0.7455], ["Cd", "1b", 0.5, 0.5, 0], ["Bi", "1c", 0.5, 0.5, 0.5], ["Bi", "1d", 0, 0, 0.5], ["Bi", "2g", 0, 0.5, 0.1422]], "relaxed_in": "r²SCAN+rVV10", "starting_structure": "a calculated one from the Alexandria database"}, "ground_state": {"method": "r²SCAN+rVV10", "program": "our DFT code", "energy_above_hull_meV_per_atom": 0, "magnetic_order": "none"}, "run_times": {"this_property": ["Our DFT code, r²SCAN+rVV10 single point with Bader charges (10 atoms, 294 k-points): 41 s on 4 vCPUs (Intel Xeon)."]}}